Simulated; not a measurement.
{"material": "amorphous Sm₀.₇Si₀.₃O₁.₆₅ on 4H-SiC", "family": "amorphous insulators on GaN and silicon carbide", "design": {"channel": "4H-SiC", "host": "Sm", "guest": "Si", "share": 0.3, "nitrogen": 0}, "what": "one periodic stack of amorphous Sm₀.₇Si₀.₃O₁.₆₅ and 4H-SiC(0001), with two interfaces", "formula": "Sm26C120H24O73Si131", "method": "Quenched from the melt with the learned potential PET-MAD, and partly relaxed in r²SCAN (our DFT code) with the channel's inner planes held. The barriers use this stack's line-up, HSE06 edges for the channel, and dielectric-dependent PBE0 edges for the vibrating glass. The channel is two mirrored halves, whose backs are capped with hydrogen and face each other across a gap.", "check_against_measurements": {"summary": "Barriers for holes were compared with 18 photoemission values from three groups, mostly of simple oxides on GaN. A change of insulator within one group's values was 0.63 eV off, against 1.03 eV for predicting no change, but among the metal oxides alone it was hardly better than predicting no change. Barriers for electrons failed the same check (1.6 eV off, no better than no change), and oxynitrides, the interface's own dipole and the other properties are unchecked.", "properties": {"barrier for holes": {"bar": "missed, with an error in a change of 0.63 eV, where 0.5 was allowed and predicting no change gives 1.03", "least_change_taken_as_resolved": "0.65 eV"}}, "failed": {"barrier for electrons": "an error in a change of 1.63 eV, against a bar of 0.50 and 1.60 for predicting no change"}}, "known_limit": "Against 12 measured cases on GaN and SiC, ten of this method's conduction edges were within about 0.8 eV, as often high as low. MgO's was about 3 eV too low, and that of an oxide of Al and Ti 1.5 eV too high. So a change in the barrier for electrons between insulators was no better than predicting none. Where our DFT code holds a lanthanide's 4f shell in the core, it uses pslibrary's PAW files with an added f projector. That projector was set by agreement with VASP, so a repeat in VASP isn't wholly independent.", "caveats": ["The learned potential treated Sm as Y. DFT has Sm with its 4f shell in the core, so the edges leave out any 4f levels.", "By our own rule, a cell is partly crystallised if its cations' strongest Bragg peak is over half a perfect crystal's. Glassy ones have 0.15 to 0.4 of it, and some lie between.", "The hybrid's gaps of these glasses can miss those of real films by about 2 eV either way. Silica's is 9.9 eV against a measured 8.9 (Afanas'ev and Stesmans, 2000), and MgO's barriers on GaN are 2.3 eV for holes and 0.1 for electrons, against a measured 1.2 and 2.8 (Supardan and colleagues, 2019)."], "quench_ps": 13.8, "partly_crystallised": false, "strongest_bragg_peak_of_the_cations": 0.261, "barriers_ev": {"electrons": 0.88, "holes": 2.087}, "r2scan_gap_at_one_k_point_ev": 2.021, "largest_force_left_ev_angstrom": 0.161, "structure_from_learned_potential": {"lattice_angstrom": [[9.228, 5.328, 0.0], [-9.228, 5.328, 0.0], [0.0, 0.0, 46.484]], "sites_fractional": [["Si", 0.0013, 0.5035, 0.5911], ["Si", 0.17, 0.8379, 0.5902], ["Si", 0.9975, 0.9971, 0.591], ["Si", 0.1672, 0.3346, 0.5933], ["Si", 0.3338, 0.6692, 0.5885], ["Si", 0.3326, 0.1659, 0.5914], ["Si", 0.4998, 0.504, 0.5881], ["Si", 0.6665, 0.8331, 0.5834], ["Si", 0.5047, 0.0013, 0.5898], ["Si", 0.6695, 0.3357, 0.5905], ["Si", 0.8319, 0.6652, 0.5887], ["Si", 0.8372, 0.1719, 0.5897], ["C", 0.1679, 0.6698, 0.5769], ["C", 0.3369, 0.003, 0.5766], ["C", 0.1656, 0.1671, 0.5782], ["C", 0.3309, 0.4997, 0.5764], ["C", 0.4985, 0.8342, 0.5742], ["C", 0.5001, 0.3351, 0.5776], ["C", 0.6664, 0.6649, 0.5739], ["C", 0.8353, 0.0032, 0.5757], ["C", 0.6693, 0.1694, 0.5764], ["C", 0.8344, 0.4998, 0.576], ["C", 0.0012, 0.8341, 0.5762], ["C", 0.0042, 0.3372, 0.5771], ["Si", 0.1666, 0.6671, 0.5357], ["Si", 0.3337, 0.0007, 0.5358], ["Si", 0.1663, 0.1668, 0.5366], ["Si", 0.3319, 0.4992, 0.5355], ["Si", 0.4988, 0.8335, 0.5343], ["Si", 0.4999, 0.3334, 0.5359], ["Si", 0.6664, 0.6654, 0.5341], ["Si", 0.8348, 0.0016, 0.535], ["Si", 0.6673, 0.1675, 0.5357], ["Si", 0.8336, 0.4994, 0.5356], ["Si", 0.0007, 0.8339, 0.5357], ["Si", 0.0012, 0.3342, 0.5361], ["C", 0.1667, 0.5, 0.5219], ["C", 0.3333, 0.8333, 0.5219], ["C", 0.1667, 1.0, 0.5219], ["C", 0.3333, 0.3333, 0.5219], ["C", 0.5, 0.6667, 0.5219], ["C", 0.5, 0.1667, 0.5219], ["C", 0.6667, 0.5, 0.5219], ["C", 0.8333, 0.8333, 0.5219], ["C", 0.6667, 1.0, 0.5219], ["C", 0.8333, 0.3333, 0.5219], ["C", 0.0, 0.6667, 0.5219], ["C", 0.0, 0.1667, 0.5219], ["Si", 0.1667, 0.5, 0.4812], ["Si", 0.3333, 0.8333, 0.4812], ["Si", 0.1667, 1.0, 0.4812], ["Si", 0.3333, 0.3333, 0.4812], ["Si", 0.5, 0.6667, 0.4812], ["Si", 0.5, 0.1667, 0.4812], ["Si", 0.6667, 0.5, 0.4812], ["Si", 0.8333, 0.8333, 0.4812], ["Si", 0.6667, 1.0, 0.4812], ["Si", 0.8333, 0.3333, 0.4812], ["Si", 0.0, 0.6667, 0.4812], ["Si", 0.0, 0.1667, 0.4812], ["C", 0.1667, 0.6667, 0.4676], ["C", 0.3333, 0.0, 0.4676], ["C", 0.1667, 0.1667, 0.4676], ["C", 0.3333, 0.5, 0.4676], ["C", 0.5, 0.8333, 0.4676], ["C", 0.5, 0.3333, 0.4676], ["C", 0.6667, 0.6667, 0.4676], ["C", 0.8333, 0.0, 0.4676], ["C", 0.6667, 0.1667, 0.4676], ["C", 0.8333, 0.5, 0.4676], ["C", 0.0, 0.8333, 0.4676], ["C", 0.0, 0.3333, 0.4676], ["Si", 0.1667, 0.6667, 0.427], ["Si", 0.3333, 0.0, 0.427], ["Si", 0.1667, 0.1667, 0.427], ["Si", 0.3333, 0.5, 0.427], ["Si", 0.5, 0.8333, 0.427], ["Si", 0.5, 0.3333, 0.427], ["Si", 0.6667, 0.6667, 0.427], ["Si", 0.8333, 0.0, 0.427], ["Si", 0.6667, 0.1667, 0.427], ["Si", 0.8333, 0.5, 0.427], ["Si", 0.0, 0.8333, 0.427], ["Si", 0.0, 0.3333, 0.427], ["C", 1.0, 0.5, 0.4136], ["C", 0.1667, 0.8333, 0.4136], ["C", 0.0, 0.0, 0.4136], ["C", 0.1667, 0.3333, 0.4136], ["C", 0.3333, 0.6667, 0.4136], ["C", 0.3333, 0.1667, 0.4136], ["C", 0.5, 0.5, 0.4136], ["C", 0.6667, 0.8333, 0.4136], ["C", 0.5, 1.0, 0.4136], ["C", 0.6667, 0.3333, 0.4136], ["C", 0.8333, 0.6667, 0.4136], ["C", 0.8333, 0.1667, 0.4136], ["Si", 1.0, 0.5, 0.3729], ["Si", 0.1667, 0.8333, 0.3729], ["Si", 0.0, 0.0, 0.3729], ["Si", 0.1667, 0.3333, 0.3729], ["Si", 0.3333, 0.6667, 0.3729], ["Si", 0.3333, 0.1667, 0.3729], ["Si", 0.5, 0.5, 0.3729], ["Si", 0.6667, 0.8333, 0.3729], ["Si", 0.5, 1.0, 0.3729], ["Si", 0.6667, 0.3333, 0.3729], ["Si", 0.8333, 0.6667, 0.3729], ["Si", 0.8333, 0.1667, 0.3729], ["C", 0.1667, 0.6667, 0.3593], ["C", 0.3333, 0.0, 0.3593], ["C", 0.1667, 0.1667, 0.3593], ["C", 0.3333, 0.5, 0.3593], ["C", 0.5, 0.8333, 0.3593], ["C", 0.5, 0.3333, 0.3593], ["C", 0.6667, 0.6667, 0.3593], ["C", 0.8333, 0.0, 0.3593], ["C", 0.6667, 0.1667, 0.3593], ["C", 0.8333, 0.5, 0.3593], ["C", 0.0, 0.8333, 0.3593], ["C", 0.0, 0.3333, 0.3593], ["H", 0.1667, 0.6667, 0.3363], ["H", 0.3333, 0.0, 0.3363], ["H", 0.1667, 0.1667, 0.3363], ["H", 0.3333, 0.5, 0.3363], ["H", 0.5, 0.8333, 0.3363], ["H", 0.5, 0.3333, 0.3363], ["H", 0.6667, 0.6667, 0.3363], ["H", 0.8333, 0.0, 0.3363], ["H", 0.6667, 0.1667, 0.3363], ["H", 0.8333, 0.5, 0.3363], ["H", 0.0, 0.8333, 0.3363], ["H", 0.0, 0.3333, 0.3363], ["Si", 0.9999, 0.507, 1.0], ["Si", 0.1705, 0.8404, 0.9998], ["Si", 0.0027, 0.0057, 0.9977], ["Si", 0.1614, 0.3334, 0.9987], ["Si", 0.3335, 0.6703, 0.0074], ["Si", 0.3322, 0.1715, 0.0017], ["Si", 0.5031, 0.5016, 0.9991], ["Si", 0.6683, 0.8377, 0.9978], ["Si", 0.4982, 0.0054, 0.9992], ["Si", 0.6641, 0.3354, 0.9998], ["Si", 0.8354, 0.672, 0.9979], ["Si", 0.833, 0.1693, 0.0002], ["C", 0.1669, 0.6706, 0.0143], ["C", 0.3346, 0.0055, 0.0138], ["C", 0.1662, 0.1714, 0.0137], ["C", 0.3336, 0.5012, 0.0119], ["C", 0.501, 0.8381, 0.013], ["C", 0.5004, 0.3369, 0.0145], ["C", 0.6665, 0.6701, 0.0119], ["C", 0.8339, 0.0023, 0.0127], ["C", 0.6659, 0.1695, 0.0132], ["C", 0.8316, 0.5027, 0.0128], ["C", 0.0014, 0.8376, 0.0127], ["C", 0.9993, 0.3382, 0.0131], ["Si", 0.166, 0.6673, 0.0551], ["Si", 0.3335, 0.0013, 0.0542], ["Si", 0.1658, 0.1668, 0.054], ["Si", 0.3334, 0.4992, 0.0543], ["Si", 0.501, 0.8349, 0.0546], ["Si", 0.5006, 0.3341, 0.0546], ["Si", 0.6674, 0.6675, 0.0533], ["Si", 0.8338, 1.0, 0.0535], ["Si", 0.6665, 0.1675, 0.0539], ["Si", 0.8326, 0.5002, 0.0537], ["Si", 1.0, 0.8345, 0.0534], ["Si", 0.9994, 0.3336, 0.0539], ["C", 0.1667, 0.5, 0.0676], ["C", 0.3333, 0.8333, 0.0676], ["C", 0.1667, 1.0, 0.0676], ["C", 0.3333, 0.3333, 0.0676], ["C", 0.5, 0.6667, 0.0676], ["C", 0.5, 0.1667, 0.0676], ["C", 0.6667, 0.5, 0.0676], ["C", 0.8333, 0.8333, 0.0676], ["C", 0.6667, 1.0, 0.0676], ["C", 0.8333, 0.3333, 0.0676], ["C", 0.0, 0.6667, 0.0676], ["C", 0.0, 0.1667, 0.0676], ["Si", 0.1667, 0.5, 0.1083], ["Si", 0.3333, 0.8333, 0.1083], ["Si", 0.1667, 1.0, 0.1083], ["Si", 0.3333, 0.3333, 0.1083], ["Si", 0.5, 0.6667, 0.1083], ["Si", 0.5, 0.1667, 0.1083], ["Si", 0.6667, 0.5, 0.1083], ["Si", 0.8333, 0.8333, 0.1083], ["Si", 0.6667, 1.0, 0.1083], ["Si", 0.8333, 0.3333, 0.1083], ["Si", 0.0, 0.6667, 0.1083], ["Si", 0.0, 0.1667, 0.1083], ["C", 0.1667, 0.6667, 0.1219], ["C", 0.3333, 0.0, 0.1219], ["C", 0.1667, 0.1667, 0.1219], ["C", 0.3333, 0.5, 0.1219], ["C", 0.5, 0.8333, 0.1219], ["C", 0.5, 0.3333, 0.1219], ["C", 0.6667, 0.6667, 0.1219], ["C", 0.8333, 0.0, 0.1219], ["C", 0.6667, 0.1667, 0.1219], ["C", 0.8333, 0.5, 0.1219], ["C", 0.0, 0.8333, 0.1219], ["C", 0.0, 0.3333, 0.1219], ["Si", 0.1667, 0.6667, 0.1625], ["Si", 0.3333, 0.0, 0.1625], ["Si", 0.1667, 0.1667, 0.1625], ["Si", 0.3333, 0.5, 0.1625], ["Si", 0.5, 0.8333, 0.1625], ["Si", 0.5, 0.3333, 0.1625], ["Si", 0.6667, 0.6667, 0.1625], ["Si", 0.8333, 0.0, 0.1625], ["Si", 0.6667, 0.1667, 0.1625], ["Si", 0.8333, 0.5, 0.1625], ["Si", 0.0, 0.8333, 0.1625], ["Si", 0.0, 0.3333, 0.1625], ["C", 1.0, 0.5, 0.1759], ["C", 0.1667, 0.8333, 0.1759], ["C", 0.0, 0.0, 0.1759], ["C", 0.1667, 0.3333, 0.1759], ["C", 0.3333, 0.6667, 0.1759], ["C", 0.3333, 0.1667, 0.1759], ["C", 0.5, 0.5, 0.1759], ["C", 0.6667, 0.8333, 0.1759], ["C", 0.5, 1.0, 0.1759], ["C", 0.6667, 0.3333, 0.1759], ["C", 0.8333, 0.6667, 0.1759], ["C", 0.8333, 0.1667, 0.1759], ["Si", 1.0, 0.5, 0.2167], ["Si", 0.1667, 0.8333, 0.2167], ["Si", 0.0, 0.0, 0.2167], ["Si", 0.1667, 0.3333, 0.2167], ["Si", 0.3333, 0.6667, 0.2167], ["Si", 0.3333, 0.1667, 0.2167], ["Si", 0.5, 0.5, 0.2167], ["Si", 0.6667, 0.8333, 0.2167], ["Si", 0.5, 1.0, 0.2167], ["Si", 0.6667, 0.3333, 0.2167], ["Si", 0.8333, 0.6667, 0.2167], ["Si", 0.8333, 0.1667, 0.2167], ["C", 0.1667, 0.6667, 0.2302], ["C", 0.3333, 0.0, 0.2302], ["C", 0.1667, 0.1667, 0.2302], ["C", 0.3333, 0.5, 0.2302], ["C", 0.5, 0.8333, 0.2302], ["C", 0.5, 0.3333, 0.2302], ["C", 0.6667, 0.6667, 0.2302], ["C", 0.8333, 0.0, 0.2302], ["C", 0.6667, 0.1667, 0.2302], ["C", 0.8333, 0.5, 0.2302], ["C", 0.0, 0.8333, 0.2302], ["C", 0.0, 0.3333, 0.2302], ["H", 0.1667, 0.6667, 0.2533], ["H", 0.3333, 0.0, 0.2533], ["H", 0.1667, 0.1667, 0.2533], ["H", 0.3333, 0.5, 0.2533], ["H", 0.5, 0.8333, 0.2533], ["H", 0.5, 0.3333, 0.2533], ["H", 0.6667, 0.6667, 0.2533], ["H", 0.8333, 0.0, 0.2533], ["H", 0.6667, 0.1667, 0.2533], ["H", 0.8333, 0.5, 0.2533], ["H", 0.0, 0.8333, 0.2533], ["H", 0.0, 0.3333, 0.2533], ["O", 0.7363, 0.2167, 0.7445], ["O", 0.9115, 0.3094, 0.8578], ["O", 0.8205, 0.6597, 0.623], ["Sm", 0.3689, 0.9996, 0.6551], ["O", 0.7211, 0.8324, 0.7946], ["O", 0.6509, 0.8142, 0.6186], ["O", 0.7982, 0.3633, 0.6769], ["O", 0.186, 0.8369, 0.9658], ["O", 0.508, 0.2198, 0.6724], ["O", 0.6875, 0.4029, 0.7838], ["Sm", 0.2134, 0.2215, 0.8271], ["Sm", 0.9887, 0.3524, 0.6568], ["O", 0.245, 0.2045, 0.6969], ["O", 0.1737, 0.3408, 0.6292], ["Sm", 0.9472, 0.9076, 0.7775], ["O", 0.1234, 0.2951, 0.7404], ["Si", 0.6687, 0.7761, 0.8274], ["Si", 0.6599, 0.3542, 0.66], ["O", 0.3347, 0.1646, 0.6266], ["O", 0.049, 0.9165, 0.7333], ["O", 0.4219, 0.5025, 0.6959], ["O", 0.4935, 0.6645, 0.821], ["Si", 0.631, 0.0317, 0.8328], ["O", 0.2983, 0.6826, 0.855], ["Sm", 0.3712, 0.3353, 0.6607], ["Sm", 0.4923, 0.7394, 0.7709], ["O", 0.0077, 0.449, 0.7546], ["O", 0.2048, 0.143, 0.8723], ["O", 0.006, 0.5649, 0.9009], ["Sm", 0.2394, 0.8415, 0.8342], ["O", 0.0103, 0.5293, 0.9653], ["O", 0.2996, 0.5727, 0.7425], ["Sm", 0.6678, 0.0172, 0.7213], ["O", 0.7753, 0.2157, 0.9092], ["O", 0.6367, 0.3287, 0.9639], ["Sm", 0.0178, 0.0832, 0.7097], ["O", 0.1643, 0.8785, 0.6875], ["O", 0.7104, 0.3807, 0.8736], ["O", 0.4704, 0.9659, 0.8194], ["Sm", 0.9778, 0.3598, 0.9362], ["O", 0.5799, 0.7763, 0.7255], ["Si", 0.3234, 0.6104, 0.8266], ["O", 0.6482, 0.4756, 0.731], ["Sm", 0.8779, 0.6116, 0.859], ["O", 0.1271, 0.869, 0.795], ["Sm", 0.0484, 0.6472, 0.7828], ["Sm", 0.3343, 0.9822, 0.731], ["Sm", 0.9077, 0.2074, 0.7752], ["O", 0.8428, 0.664, 0.767], ["O", 0.3598, 0.6774, 0.6246], ["Sm", 0.1152, 0.4728, 0.873], ["O", 0.0235, 0.6082, 0.8292], ["O", 0.0195, 0.026, 0.9635], ["Si", 0.0546, 0.7884, 0.7146], ["O", 0.1758, 0.8483, 0.6256], ["O", 0.8421, 0.6737, 0.9634], ["Sm", 0.3727, 0.3597, 0.7345], ["O", 0.6765, 0.9156, 0.8446], ["O", 0.3446, 0.1927, 0.9659], ["O", 0.1191, 0.3342, 0.9069], ["O", 0.4447, 0.2935, 0.9174], ["O", 0.4507, 0.9302, 0.6952], ["Sm", 0.3765, 0.6861, 0.6999], ["Si", 0.6749, 0.5254, 0.7661], ["Sm", 0.0208, 0.7245, 0.9363], ["O", 0.0057, 0.5076, 0.6259], ["O", 0.5315, 0.5413, 0.7698], ["O", 0.3966, 0.1811, 0.7533], ["O", 0.83, 0.1742, 0.9648], ["O", 0.6718, 0.3342, 0.6256], ["O", 0.037, 0.1239, 0.798], ["O", 0.848, 0.1748, 0.625], ["Si", 0.1349, 0.4511, 0.7338], ["O", 0.908, 0.6577, 0.7012], ["Si", 0.7707, 0.266, 0.8762], ["O", 0.741, 0.6961, 0.8432], ["Si", 0.4937, 0.329, 0.9505], ["O", 0.8601, 0.0285, 0.7466], ["O", 0.4951, 0.5303, 0.6244], ["Sm", 0.5405, 0.1697, 0.7866], ["O", 0.5587, 0.7452, 0.6667], ["Sm", 0.6587, 0.014, 0.9378], ["O", 0.5131, 0.9929, 0.6245], ["O", 0.7321, 0.1423, 0.8076], ["Si", 0.5094, 0.6848, 0.6347], ["Sm", 0.7914, 0.9791, 0.6508], ["O", 0.8673, 0.8742, 0.6813], ["O", 0.5018, 0.008, 0.9645], ["Sm", 0.468, 0.2179, 0.871], ["Sm", 0.8219, 0.4216, 0.7226], ["O", 0.1513, 0.3322, 0.9638], ["O", 0.8678, 0.137, 0.6859], ["O", 0.2342, 0.4361, 0.8326], ["O", 0.6372, 0.4892, 0.6675], ["O", 0.1048, 0.9478, 0.9137], ["O", 0.4981, 0.4748, 0.9639], ["O", 0.6275, 0.1202, 0.862], ["O", 0.9754, 0.9777, 0.6263], ["O", 0.1477, 0.7423, 0.7355], ["Sm", 0.1707, 0.1784, 0.9313], ["Sm", 0.9804, 0.7909, 0.6522], ["O", 0.3192, 0.9829, 0.8758], ["O", 0.6601, 0.8491, 0.9633], ["O", 0.2757, 0.6675, 0.7983], ["O", 0.4123, 0.2147, 0.8254], ["Sm", 0.6759, 0.6568, 0.6991], ["Si", 0.1631, 0.976, 0.8813], ["O", 0.4861, 0.9501, 0.7563], ["O", 0.1085, 0.477, 0.7001], ["O", 0.0546, 0.8471, 0.8602]]}, "structure_after_r2scan": {"lattice_angstrom": [[9.228, 5.328, 0.0], [-9.228, 5.328, 0.0], [0.0, 0.0, 46.484]], "sites_fractional": [["Si", 0.9992, 0.5011, 0.5913], ["Si", 0.1662, 0.8333, 0.59], ["Si", 0.0051, 0.0007, 0.5897], ["Si", 0.1703, 0.3325, 0.5918], ["Si", 0.333, 0.6666, 0.5885], ["Si", 0.3329, 0.1626, 0.5901], ["Si", 0.5001, 0.5013, 0.5876], ["Si", 0.6627, 0.8307, 0.5833], ["Si", 0.5015, 0.9982, 0.5893], ["Si", 0.6693, 0.333, 0.5895], ["Si", 0.8319, 0.6725, 0.5881], ["Si", 0.8333, 0.1641, 0.59], ["C", 0.166, 0.6656, 0.577], ["C", 0.3339, 0.9985, 0.5761], ["C", 0.1695, 0.1685, 0.5764], ["C", 0.3321, 0.4991, 0.5759], ["C", 0.4961, 0.832, 0.5738], ["C", 0.5009, 0.3333, 0.5771], ["C", 0.6643, 0.664, 0.5734], ["C", 0.8345, 0.9988, 0.5757], ["C", 0.6684, 0.1667, 0.5761], ["C", 0.8339, 0.5022, 0.5767], ["C", 0.0022, 0.8345, 0.5752], ["C", 0.0018, 0.3339, 0.5779], ["Si", 0.1664, 0.6664, 0.5358], ["Si", 0.3329, 0.9995, 0.5357], ["Si", 0.1671, 0.1671, 0.5358], ["Si", 0.3324, 0.4993, 0.5353], ["Si", 0.4982, 0.8331, 0.5342], ["Si", 0.5, 0.3332, 0.5357], ["Si", 0.6661, 0.6653, 0.534], ["Si", 0.8343, 0.0006, 0.5351], ["Si", 0.6671, 0.1667, 0.5356], ["Si", 0.8339, 0.5003, 0.5358], ["Si", 0.001, 0.8339, 0.5353], ["Si", 0.0006, 0.3337, 0.5363], ["C", 0.1667, 0.5, 0.5219], ["C", 0.3333, 0.8333, 0.5219], ["C", 0.1667, 1.0, 0.5219], ["C", 0.3333, 0.3333, 0.5219], ["C", 0.5, 0.6667, 0.5219], ["C", 0.5, 0.1667, 0.5219], ["C", 0.6667, 0.5, 0.5219], ["C", 0.8333, 0.8333, 0.5219], ["C", 0.6667, 1.0, 0.5219], ["C", 0.8333, 0.3333, 0.5219], ["C", 0.0, 0.6667, 0.5219], ["C", 0.0, 0.1667, 0.5219], ["Si", 0.1667, 0.5, 0.4812], ["Si", 0.3333, 0.8333, 0.4812], ["Si", 0.1667, 1.0, 0.4812], ["Si", 0.3333, 0.3333, 0.4812], ["Si", 0.5, 0.6667, 0.4812], ["Si", 0.5, 0.1667, 0.4812], ["Si", 0.6667, 0.5, 0.4812], ["Si", 0.8333, 0.8333, 0.4812], ["Si", 0.6667, 1.0, 0.4812], ["Si", 0.8333, 0.3333, 0.4812], ["Si", 0.0, 0.6667, 0.4812], ["Si", 0.0, 0.1667, 0.4812], ["C", 0.1667, 0.6667, 0.4676], ["C", 0.3333, 0.0, 0.4676], ["C", 0.1667, 0.1667, 0.4676], ["C", 0.3333, 0.5, 0.4676], ["C", 0.5, 0.8333, 0.4676], ["C", 0.5, 0.3333, 0.4676], ["C", 0.6667, 0.6667, 0.4676], ["C", 0.8333, 0.0, 0.4676], ["C", 0.6667, 0.1667, 0.4676], ["C", 0.8333, 0.5, 0.4676], ["C", 0.0, 0.8333, 0.4676], ["C", 0.0, 0.3333, 0.4676], ["Si", 0.1667, 0.6667, 0.427], ["Si", 0.3333, 0.0, 0.427], ["Si", 0.1667, 0.1667, 0.427], ["Si", 0.3333, 0.5, 0.427], ["Si", 0.5, 0.8333, 0.427], ["Si", 0.5, 0.3333, 0.427], ["Si", 0.6667, 0.6667, 0.427], ["Si", 0.8333, 0.0, 0.427], ["Si", 0.6667, 0.1667, 0.427], ["Si", 0.8333, 0.5, 0.427], ["Si", 0.0, 0.8333, 0.427], ["Si", 0.0, 0.3333, 0.427], ["C", 1.0, 0.5, 0.4136], ["C", 0.1667, 0.8333, 0.4136], ["C", 0.0, 0.0, 0.4136], ["C", 0.1667, 0.3333, 0.4136], ["C", 0.3333, 0.6667, 0.4136], ["C", 0.3333, 0.1667, 0.4136], ["C", 0.5, 0.5, 0.4136], ["C", 0.6667, 0.8333, 0.4136], ["C", 0.5, 1.0, 0.4136], ["C", 0.6667, 0.3333, 0.4136], ["C", 0.8333, 0.6667, 0.4136], ["C", 0.8333, 0.1667, 0.4136], ["Si", 1.0, 0.5, 0.3729], ["Si", 0.1667, 0.8333, 0.3729], ["Si", 0.0, 0.0, 0.3729], ["Si", 0.1667, 0.3333, 0.3729], ["Si", 0.3333, 0.6667, 0.3729], ["Si", 0.3333, 0.1667, 0.3729], ["Si", 0.5, 0.5, 0.3729], ["Si", 0.6667, 0.8333, 0.3729], ["Si", 0.5, 1.0, 0.3729], ["Si", 0.6667, 0.3333, 0.3729], ["Si", 0.8333, 0.6667, 0.3729], ["Si", 0.8333, 0.1667, 0.3729], ["C", 0.1667, 0.6667, 0.3593], ["C", 0.3333, 0.0, 0.3593], ["C", 0.1667, 0.1667, 0.3593], ["C", 0.3333, 0.5, 0.3593], ["C", 0.5, 0.8333, 0.3593], ["C", 0.5, 0.3333, 0.3593], ["C", 0.6667, 0.6667, 0.3593], ["C", 0.8333, 0.0, 0.3593], ["C", 0.6667, 0.1667, 0.3593], ["C", 0.8333, 0.5, 0.3593], ["C", 0.0, 0.8333, 0.3593], ["C", 0.0, 0.3333, 0.3593], ["H", 0.1667, 0.6667, 0.3363], ["H", 0.3333, 0.0, 0.3363], ["H", 0.1667, 0.1667, 0.3363], ["H", 0.3333, 0.5, 0.3363], ["H", 0.5, 0.8333, 0.3363], ["H", 0.5, 0.3333, 0.3363], ["H", 0.6667, 0.6667, 0.3363], ["H", 0.8333, 0.0, 0.3363], ["H", 0.6667, 0.1667, 0.3363], ["H", 0.8333, 0.5, 0.3363], ["H", 0.0, 0.8333, 0.3363], ["H", 0.0, 0.3333, 0.3363], ["Si", 0.9994, 0.5036, 0.001], ["Si", 0.1704, 0.8378, 0.0003], ["Si", 0.0013, 0.0007, 0.9982], ["Si", 0.1614, 0.3299, 0.9991], ["Si", 0.3331, 0.6679, 0.0075], ["Si", 0.333, 0.1687, 0.0023], ["Si", 0.5025, 0.499, 0.9999], ["Si", 0.6669, 0.8317, 0.9989], ["Si", 0.4973, 0.002, 0.9996], ["Si", 0.6651, 0.3331, 0.0007], ["Si", 0.8323, 0.6672, 0.999], ["Si", 0.83, 0.1631, 0.0004], ["C", 0.167, 0.6683, 0.0147], ["C", 0.3341, 0.0028, 0.0142], ["C", 0.166, 0.1677, 0.0138], ["C", 0.3329, 0.4989, 0.0122], ["C", 0.5004, 0.8352, 0.0135], ["C", 0.5005, 0.3345, 0.0149], ["C", 0.6653, 0.6661, 0.0131], ["C", 0.8329, 0.9983, 0.0131], ["C", 0.6653, 0.1666, 0.0135], ["C", 0.8315, 0.4999, 0.0136], ["C", 0.0003, 0.8337, 0.0131], ["C", 0.9977, 0.3337, 0.0132], ["Si", 0.1661, 0.667, 0.0552], ["Si", 0.3334, 0.0008, 0.0544], ["Si", 0.1656, 0.1661, 0.054], ["Si", 0.3333, 0.499, 0.0545], ["Si", 0.5007, 0.8344, 0.0547], ["Si", 0.5007, 0.3338, 0.0547], ["Si", 0.667, 0.6667, 0.0537], ["Si", 0.8337, 0.9992, 0.0536], ["Si", 0.6663, 0.1669, 0.054], ["Si", 0.8325, 0.4995, 0.054], ["Si", 0.9999, 0.8338, 0.0535], ["Si", 0.9989, 0.3326, 0.0539], ["C", 0.1667, 0.5, 0.0676], ["C", 0.3333, 0.8333, 0.0676], ["C", 0.1667, 1.0, 0.0676], ["C", 0.3333, 0.3333, 0.0676], ["C", 0.5, 0.6667, 0.0676], ["C", 0.5, 0.1667, 0.0676], ["C", 0.6667, 0.5, 0.0676], ["C", 0.8333, 0.8333, 0.0676], ["C", 0.6667, 1.0, 0.0676], ["C", 0.8333, 0.3333, 0.0676], ["C", 0.0, 0.6667, 0.0676], ["C", 0.0, 0.1667, 0.0676], ["Si", 0.1667, 0.5, 0.1083], ["Si", 0.3333, 0.8333, 0.1083], ["Si", 0.1667, 1.0, 0.1083], ["Si", 0.3333, 0.3333, 0.1083], ["Si", 0.5, 0.6667, 0.1083], ["Si", 0.5, 0.1667, 0.1083], ["Si", 0.6667, 0.5, 0.1083], ["Si", 0.8333, 0.8333, 0.1083], ["Si", 0.6667, 1.0, 0.1083], ["Si", 0.8333, 0.3333, 0.1083], ["Si", 0.0, 0.6667, 0.1083], ["Si", 0.0, 0.1667, 0.1083], ["C", 0.1667, 0.6667, 0.1219], ["C", 0.3333, 0.0, 0.1219], ["C", 0.1667, 0.1667, 0.1219], ["C", 0.3333, 0.5, 0.1219], ["C", 0.5, 0.8333, 0.1219], ["C", 0.5, 0.3333, 0.1219], ["C", 0.6667, 0.6667, 0.1219], ["C", 0.8333, 0.0, 0.1219], ["C", 0.6667, 0.1667, 0.1219], ["C", 0.8333, 0.5, 0.1219], ["C", 0.0, 0.8333, 0.1219], ["C", 0.0, 0.3333, 0.1219], ["Si", 0.1667, 0.6667, 0.1625], ["Si", 0.3333, 0.0, 0.1625], ["Si", 0.1667, 0.1667, 0.1625], ["Si", 0.3333, 0.5, 0.1625], ["Si", 0.5, 0.8333, 0.1625], ["Si", 0.5, 0.3333, 0.1625], ["Si", 0.6667, 0.6667, 0.1625], ["Si", 0.8333, 0.0, 0.1625], ["Si", 0.6667, 0.1667, 0.1625], ["Si", 0.8333, 0.5, 0.1625], ["Si", 0.0, 0.8333, 0.1625], ["Si", 0.0, 0.3333, 0.1625], ["C", 1.0, 0.5, 0.1759], ["C", 0.1667, 0.8333, 0.1759], ["C", 0.0, 0.0, 0.1759], ["C", 0.1667, 0.3333, 0.1759], ["C", 0.3333, 0.6667, 0.1759], ["C", 0.3333, 0.1667, 0.1759], ["C", 0.5, 0.5, 0.1759], ["C", 0.6667, 0.8333, 0.1759], ["C", 0.5, 1.0, 0.1759], ["C", 0.6667, 0.3333, 0.1759], ["C", 0.8333, 0.6667, 0.1759], ["C", 0.8333, 0.1667, 0.1759], ["Si", 1.0, 0.5, 0.2167], ["Si", 0.1667, 0.8333, 0.2167], ["Si", 0.0, 0.0, 0.2167], ["Si", 0.1667, 0.3333, 0.2167], ["Si", 0.3333, 0.6667, 0.2167], ["Si", 0.3333, 0.1667, 0.2167], ["Si", 0.5, 0.5, 0.2167], ["Si", 0.6667, 0.8333, 0.2167], ["Si", 0.5, 1.0, 0.2167], ["Si", 0.6667, 0.3333, 0.2167], ["Si", 0.8333, 0.6667, 0.2167], ["Si", 0.8333, 0.1667, 0.2167], ["C", 0.1667, 0.6667, 0.2302], ["C", 0.3333, 0.0, 0.2302], ["C", 0.1667, 0.1667, 0.2302], ["C", 0.3333, 0.5, 0.2302], ["C", 0.5, 0.8333, 0.2302], ["C", 0.5, 0.3333, 0.2302], ["C", 0.6667, 0.6667, 0.2302], ["C", 0.8333, 0.0, 0.2302], ["C", 0.6667, 0.1667, 0.2302], ["C", 0.8333, 0.5, 0.2302], ["C", 0.0, 0.8333, 0.2302], ["C", 0.0, 0.3333, 0.2302], ["H", 0.1667, 0.6667, 0.2533], ["H", 0.3333, 0.0, 0.2533], ["H", 0.1667, 0.1667, 0.2533], ["H", 0.3333, 0.5, 0.2533], ["H", 0.5, 0.8333, 0.2533], ["H", 0.5, 0.3333, 0.2533], ["H", 0.6667, 0.6667, 0.2533], ["H", 0.8333, 0.0, 0.2533], ["H", 0.6667, 0.1667, 0.2533], ["H", 0.8333, 0.5, 0.2533], ["H", 0.0, 0.8333, 0.2533], ["H", 0.0, 0.3333, 0.2533], ["O", 0.7361, 0.1769, 0.7471], ["O", 0.9199, 0.2787, 0.8579], ["O", 0.8216, 0.6942, 0.6221], ["Sm", 0.3565, 0.9844, 0.6551], ["O", 0.7362, 0.82, 0.7958], ["O", 0.6358, 0.8094, 0.6183], ["O", 0.8028, 0.3356, 0.6754], ["O", 0.1879, 0.8368, 0.9662], ["O", 0.5175, 0.2172, 0.6715], ["O", 0.6926, 0.3735, 0.7886], ["Sm", 0.2296, 0.1917, 0.8281], ["Sm", 0.9949, 0.3237, 0.6552], ["O", 0.2684, 0.1615, 0.6978], ["O", 0.1828, 0.3371, 0.6276], ["Sm", 0.9627, 0.8714, 0.7786], ["O", 0.128, 0.2561, 0.7397], ["Si", 0.688, 0.7553, 0.828], ["Si", 0.6706, 0.3407, 0.6589], ["O", 0.3368, 0.1565, 0.625], ["O", 0.0699, 0.8766, 0.7338], ["O", 0.4298, 0.4776, 0.697], ["O", 0.5147, 0.6393, 0.8232], ["Si", 0.6524, 0.9992, 0.8346], ["O", 0.3283, 0.6678, 0.8571], ["Sm", 0.3727, 0.3203, 0.6599], ["Sm", 0.5038, 0.7263, 0.7731], ["O", 0.0132, 0.4066, 0.7556], ["O", 0.2233, 0.1305, 0.8758], ["O", 0.007, 0.5481, 0.9021], ["Sm", 0.2672, 0.8331, 0.8356], ["O", 0.0107, 0.5261, 0.9664], ["O", 0.3034, 0.5315, 0.7443], ["Sm", 0.6752, 0.9909, 0.718], ["O", 0.7749, 0.198, 0.9089], ["O", 0.642, 0.3284, 0.9649], ["Sm", 0.0301, 0.0423, 0.7086], ["O", 0.1614, 0.8176, 0.6865], ["O", 0.7187, 0.3519, 0.8711], ["O", 0.4981, 0.9153, 0.8185], ["Sm", 0.9757, 0.3487, 0.9372], ["O", 0.5766, 0.7513, 0.7261], ["Si", 0.3469, 0.5882, 0.8293], ["O", 0.6523, 0.4333, 0.7337], ["Sm", 0.8927, 0.5922, 0.8616], ["O", 0.1522, 0.8376, 0.7938], ["Sm", 0.0629, 0.6061, 0.7853], ["Sm", 0.3358, 0.9667, 0.7317], ["Sm", 0.9154, 0.1665, 0.7759], ["O", 0.8542, 0.6255, 0.768], ["O", 0.354, 0.6668, 0.625], ["Sm", 0.1261, 0.4596, 0.8731], ["O", 0.0514, 0.5881, 0.8339], ["O", 0.0153, 0.0127, 0.9639], ["Si", 0.068, 0.7432, 0.7157], ["O", 0.1614, 0.8281, 0.6253], ["O", 0.8294, 0.6625, 0.9646], ["Sm", 0.3823, 0.3374, 0.7371], ["O", 0.7031, 0.8901, 0.8479], ["O", 0.3506, 0.1894, 0.9666], ["O", 0.1198, 0.3165, 0.9076], ["O", 0.4584, 0.2955, 0.9187], ["O", 0.4559, 0.917, 0.6952], ["Sm", 0.367, 0.6653, 0.7011], ["Si", 0.6848, 0.491, 0.7684], ["Sm", 0.0128, 0.7138, 0.9376], ["O", 0.997, 0.5055, 0.627], ["O", 0.5509, 0.5226, 0.7711], ["O", 0.3965, 0.1565, 0.7588], ["O", 0.8206, 0.1578, 0.9652], ["O", 0.676, 0.3291, 0.6245], ["O", 0.0537, 0.0918, 0.7987], ["O", 0.8385, 0.1542, 0.6251], ["Si", 0.1403, 0.4129, 0.7346], ["O", 0.9134, 0.6151, 0.7056], ["Si", 0.7774, 0.2372, 0.8751], ["O", 0.7643, 0.6747, 0.8411], ["Si", 0.4993, 0.3288, 0.9519], ["O", 0.8693, 0.9848, 0.7458], ["O", 0.4974, 0.5242, 0.6241], ["Sm", 0.5516, 0.1313, 0.7884], ["O", 0.5542, 0.7201, 0.6675], ["Sm", 0.6476, 0.9888, 0.9369], ["O", 0.5041, 0.986, 0.6237], ["O", 0.7534, 0.1168, 0.8109], ["Si", 0.5042, 0.6747, 0.6351], ["Sm", 0.8167, 0.9424, 0.6486], ["O", 0.8789, 0.8315, 0.6822], ["O", 0.499, 0.0008, 0.9649], ["Sm", 0.4756, 0.1879, 0.8759], ["Sm", 0.8297, 0.3836, 0.723], ["O", 0.1531, 0.326, 0.9644], ["O", 0.8825, 0.1089, 0.6851], ["O", 0.2579, 0.4143, 0.8351], ["O", 0.6827, 0.4945, 0.6664], ["O", 0.0769, 0.9232, 0.9119], ["O", 0.4984, 0.4723, 0.9646], ["O", 0.6337, 0.0838, 0.8629], ["O", 0.0106, 0.0054, 0.6244], ["O", 0.1672, 0.7004, 0.7353], ["Sm", 0.1737, 0.165, 0.9312], ["Sm", 0.9612, 0.6811, 0.6538], ["O", 0.3142, 0.9488, 0.8831], ["O", 0.655, 0.8307, 0.9644], ["O", 0.2888, 0.6332, 0.8008], ["O", 0.4059, 0.1367, 0.8291], ["Sm", 0.683, 0.6334, 0.7028], ["Si", 0.1631, 0.9563, 0.8822], ["O", 0.4878, 0.9247, 0.7568], ["O", 0.1098, 0.4411, 0.7014], ["O", 0.0708, 0.8492, 0.8565]]}, "definitions": "The barrier for holes is the channel's valence edge less the insulator's, and that for electrons is the insulator's conduction edge less the channel's. By our own rule, the glass's valence edge passes over one filled level for every 20 anions, which in oxides usually puts it 0.2 to 0.7 eV under the highest, and with nitrogen can put it further. Its conduction edge passes over up to as many empty levels that are spread over fewer than ten atoms.", "run_times": ["r²SCAN and HSE06 on the channel's crystal in our DFT code (8 atoms): 8 s on 16 vCPUs (Intel Xeon).", "melt, quench and vibrations of the glass with PET-MAD, 6 runs (98 atoms): 965 to 2,039 s each on 4 vCPUs (AMD EPYC, Intel Xeon).", "r²SCAN relaxation of the glass in our DFT code, 6 runs (98 atoms): 148 to 1,023 s each on 16 vCPUs (Intel Xeon).", "levels of the glass in our DFT code, once with HSE06 and twice with dielectric-dependent PBE0, 6 runs (98 atoms): 251 to 638 s each on 16 vCPUs (Intel Xeon).", "melt and quench of the insulator on the channel with PET-MAD, 10 runs (278 atoms): 823 to 2,029 s each on 16 vCPUs (AMD EPYC, Intel Xeon).", "r²SCAN relaxation of the stack in our DFT code, 10 runs (374 atoms): 211 to 710 s each on 16 vCPUs (Intel Xeon)."]}